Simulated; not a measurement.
{"formula": "La2S3", "space_group": "Pnma", "property": "point defect", "of": {"defect": "O on S's site", "site": ["S", "4c", 0.0103, 0.25, 0.3903]}, "method": {"name": "DD-RSH-CAM supercell at one k-point, with the atoms held where r²SCAN+rVV10 left them after a search in PBEsol, and corrected for its size", "program": "VASP 6.6.1, with our DFT code for the band gap and the permittivities, and pydefect 0.10.1 for the correction"}, "notes": ["Charges from +2 to −2 were calculated, in a supercell of 80 atoms whose images lie 11.2 Å apart. There, at one mean-value k-point, away from Γ, VASP relaxed 19 defect structures with PBEsol, and then, with r²SCAN+rVV10, the best at each charge that the defect held. A relaxation stops, often at its first step in the second functional, once it is predicted to gain under 4 meV more in the first or 8 meV in the second, and that gain is counted. One that runs out of steps may have up to 50 meV left. The size correction (after Kumagai and Oba) uses a static permittivity of 18 to 20 by axis. Of three sites it is on the one that is lowest at a charge of 0, by 0.13 and 0.44 eV in PBEsol. Its other charges were started only there, and on another site its levels may differ.", "An electron that might trap itself beside it wasn't sought. Only the nearest neighbours are listed, so longer bonds may be left out.", "The remaining notes are on the crystal's structure and ground state.", "The gap in r²SCAN+rVV10 is typically 20 to 30% too narrow, by our tests."], "caution": "Some of these results are doubtful; see the notes after them.", "values": {"host_band_gap_eV": 1.92, "stable_charges": [1, 0], "transition_levels": [{"charges": "+1/0", "above_valence_band_eV": 0.36, "below_conduction_band_eV": 1.55}]}, "structure": {"cell": {"a": 7.587, "b": 4.15, "c": 15.844}, "sites": [["La", "4c", 0.145, 0.25, 0.2045], ["La", "4c", 0.2645, 0.25, 0.9558], ["S", "4c", 0.0103, 0.25, 0.3903], ["S", "4c", 0.1462, 0.25, 0.7802], ["S", "4c", 0.3714, 0.25, 0.567]], "relaxed_in": "r²SCAN+rVV10", "starting_structure": "a measured one from the Crystallography Open Database"}, "ground_state": {"method": "r²SCAN+rVV10", "program": "our DFT code", "energy_above_hull_meV_per_atom": 0, "magnetic_order": "none"}, "notes_on_the_results": {"notes": ["VASP then ran DD-RSH-CAM on two of the defect's structures and on the perfect cell, with the atoms held. Those are the states that were stable in r²SCAN or might become so, and the hybrid hasn't tested any other charge. The valence-band top is the perfect cell's highest level, moved by r²SCAN's step from its k-point to the true top, and the gap of 1.9 eV is DD-RSH-CAM's by our DFT code. DD-RSH-CAM's share of exact exchange falls from 100% at short range to 14% at long range, which is the inverse of the crystal's electronic permittivity, and is half way between at 0.4 Å.", "As the Fermi level rises through the gap, the defect's charge goes from +1 to 0. (+1/0) lies 0.36 eV above the valence-band top and 1.55 eV below the conduction-band bottom. No negative state was found to be stable in the gap.", "Counting from the valence-band top, the study from r²SCAN+rVV10's energies, in HSE06's gap of 1.7 eV, has (+1/0) at 0.26 eV. That puts (+1/0) 1.47 eV below HSE06's conduction-band bottom. That study's energy at a charge of +1 isn't plain r²SCAN's, whose self-interaction tends to spread a carrier. The trapped hole's energy is taken from its orbital, as calculated in the same structure without that carrier.", "At a charge of 0, it has 3 La at 2.30 to 2.42 Å, where S had 5 La at 2.88 to 3.15 Å (of which 2 La are now 4.03 to 4.12 Å away), and lies 0.9 Å off the site. At a charge of +1, with one unpaired electron and 80% of the atoms' spin on two S, it has 3 La at 2.29 to 2.46 Å, where S had 5 La at 2.88 to 3.15 Å (of which 2 La are now 4.18 Å away), and lies 1.1 Å off the site.", "Much of the conduction-band bottom lies on La, whose 4f levels r²SCAN+rVV10 misplaces, so the defect's levels are less sure than usual.", "The remaining notes are on the crystal's structure and ground state.", "Learned potentials relaxed some other structures of this formula and put them higher, and DFT didn't calculate them, so one may still be lower."], "on_the_method": {"known_error": "This sort of defect wasn't checked systematically, but donors' levels deeper than 0.1 eV were 0.4 eV from measured ones on average, and anion vacancies' 0.2 eV."}}, "run_times": {"this_property": ["Our DFT code, r²SCAN DFPT permittivity and Born charges with their ground state (20 atoms, 40 k-points, further k-points of its own for the field's response): 56 s on 16 vCPUs (AMD EPYC).", "Our DFT code, RPA@r²SCAN dielectric matrix at one q-point with its ground state (20 atoms, 2 k-points, 2,081 empty bands, 150 eV screening cutoff): 2.4 min on 16 vCPUs (Intel Xeon).", "Our DFT code, DD-RSH-CAM single point (20 atoms, 30 k-points): 1.8 min on 32 vCPUs (AMD EPYC).", "Our DFT code, DD-RSH-CAM's screened stand-in single point with band energies (20 atoms, 30 k-points, bands at 1 k-point): 2.5 min on 32 vCPUs (Intel Xeon).", "Our DFT code, r²SCAN single point, 2 runs (20 atoms): 29 s (24 k-points) and 52 s (80 k-points) on 4 vCPUs (AMD EPYC).", "Our DFT code, r²SCAN single point with band energies (20 atoms, 24 k-points, bands at 44 k-points): 15 s on 16 vCPUs (AMD EPYC).", "Our DFT code, r²SCAN single point with band energies (20 atoms, 24 k-points, bands at 4 k-points): 21 s on 4 vCPUs (AMD EPYC).", "Our DFT code, HSE06 single point with band energies (20 atoms, 30 k-points, bands at 1 k-point): 2.1 min on 32 vCPUs (AMD EPYC).", "Our DFT code, r²SCAN single point with band energies (20 atoms, 40 k-points, bands at 4 k-points): 22 s on 4 vCPUs (AMD EPYC).", "Our DFT code, r²SCAN DFPT Γ-point phonons, permittivity and Born charges with their ground state (20 atoms, 40 k-points, further k-points of its own for the field's response): 1.7 min on 16 vCPUs (AMD EPYC).", "pydefect, finite-size charge corrections, 17 runs: 2 to 5 s each on 4 vCPUs, summing to 44 s.", "Its runs, timed or not, include those on the perfect crystal, and the semilocal search for the defect's structures."]}}